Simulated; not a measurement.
{"formula": "Ca3MgIn", "space_group": "Cmcm", "property": "plasma frequency and Fermi velocity", "method": {"name": "r²SCAN", "program": "The DFT code and BoltzTraP2 26.3.1", "known_error": "In our tests on 28 metals, its plasma frequencies missed the measured ones by 13% in the median and were mostly too high, most of all in the magnets Fe and FeSn, at 1.7 and 2.6 times the measured."}, "notes": ["BoltzTraP2 interpolated the bands from 791 irreducible k-points. The sums over the Fermi surface are at 300 K, without spin–orbit coupling. The plasma frequency is Drude's, unscreened. All electrons are taken to have one mean free path λ, which isn't calculated. Correlations that make electrons heavier are left out."], "structure": {"cell": {"a": 5.508, "b": 20.999, "c": 5.508}, "sites": [["Ca", "4c", 0, 0.0682, 0.25], ["Ca", "4c", 0, 0.2499, 0.25], ["Ca", "4c", 0, 0.4324, 0.25], ["Mg", "4c", 0, 0.6576, 0.25], ["In", "4c", 0, 0.8418, 0.25]], "relaxed_in": "r²SCAN", "starting_structure": "a calculated one from the Alexandria database"}, "values": {"plasma_frequency_eV": 3.23, "rms_fermi_velocity_1e5_m_per_s": 4.71, "resistivity_times_mean_free_path_1e-16_ohm_m2": 23.6, "lowest_plasma_frequency_eV": 3.11, "highest_plasma_frequency_eV": 3.41, "resistivity_times_mean_free_path_along_best_axis_1e-16_ohm_m2": 22.8, "resistivity_times_mean_free_path_along_worst_axis_1e-16_ohm_m2": 24.5}, "ground_state": {"method": "r²SCAN", "program": "dft", "energy_above_hull_meV_per_atom": 47, "magnetic_order": "none"}, "notes_on_the_results": {"notes": ["The plasma frequency is 3.41 eV along b, 3.15 along c and 3.11 along a, with a root mean square of 3.23. On their own k-mesh, these sums have 0.57 states per eV and atom at the Fermi level.", "The resistivity times λ is 22.8 × 10⁻¹⁶ Ω m² along b, 23.4 along c and 24.5 along a, with a harmonic mean of 23.6."]}, "run_times": {"this_property": ["r²SCAN single point with band energies, 7 runs (10 atoms, 189 k-points): from 11 s (bands at 56 k-points) to 29 s (bands at 791 k-points) on 16 vCPUs (AMD EPYC), summing to 2.2 min.", "BoltzTraP2, band interpolation and Boltzmann transport, 4 runs (10 atoms, 8 bands): from 4 s (56 irreducible k-points) to 7 s (791 irreducible k-points) on 4 vCPUs (AMD EPYC), summing to 20 s.", "Together these used 36 vCPU-minutes."]}}